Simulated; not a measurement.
{"material": "amorphous Y₀.₈Sr₀.₂O₁.₂N₀.₁₃ on SiGe₃", "family": "amorphous insulators on silicon, germanium and other cubic channels", "design": {"channel": "SiGe3", "host": "Y", "guest": "Sr", "share": 0.2, "nitrogen": 0.1}, "what": "one cell of amorphous Y₀.₈Sr₀.₂O₁.₂N₀.₁₃", "formula": "Sr9Y36N6O54", "method": "Quenched from the melt with the learned potential PET-MAD, which also gave the vibrations, and relaxed with its cell in r²SCAN (our DFT code). The gap with vibrations is from one snapshot, so its difference from the gap at rest is noisy. A gap is at Γ. It passes over one filled level for every 20 anions, and up to as many empty ones that are spread over fewer than ten atoms. The optical permittivity is from r²SCAN in VASP.", "check_against_measurements": {"summary": "This method failed its check, against internal photoemission from one group on 12 channels and photoemission from seven groups on silicon. Between channels, a change in the insulator's conduction edge over the channel's valence edge was 0.68 eV off (root mean square), where 0.5 was allowed and predicting no change gives 0.70. A change of insulator was 0.69 eV off for electrons, against 0.64, and 0.87 for holes, against 0.92. Without silica, both were about twice as far off as predicting no change. Against internal photoemission, the conduction edges of insulators other than silica lay 0.5 eV too low on silicon, on average, and 0.5 eV too high on germanium. Barriers for holes were 0.7 eV too high on average, and Al₂O₃'s and HfO₂'s on silicon 0.9 to 2.3 eV too high. Nine of the alloy channels weren't compared, SiGe among them. The channel's gap, which the barrier for electrons subtracts, is unchecked, as are the density, the permittivity and the bonds.", "properties": {}}, "caveats": ["By our own rule, a cell is partly crystallised if its cations' strongest Bragg peak is over half a perfect crystal's. Glassy ones have 0.15 to 0.4 of it, and some lie between.", "The hybrid's gaps of these glasses can miss those of real films by about 2 eV either way. Silica's is 9.9 eV against a measured 8.9 (Afanas'ev and Stesmans, 2000)."], "quench_ps": 14.1, "partly_crystallised": false, "density_g_cm3": 4.851, "optical_permittivity_zz": 3.979, "gap_ev": {"r2scan": 2.742, "hse06": 3.505, "dielectric_dependent_pbe0": 4.232, "dielectric_dependent_pbe0_with_vibrations": 4.373}, "cations": {"Sr": {"anions_around": 6.111, "median_bond_angstrom": 2.588}, "Y": {"anions_around": 5.694, "median_bond_angstrom": 2.278}}, "largest_force_left_ev_angstrom": 0.058, "structure_from_learned_potential": {"lattice_angstrom": [[11.959, 0.0, 0.0], [0.0, 11.959, 0.0], [0.0, 0.0, 11.959]], "sites_fractional": [["O", 0.0218, 0.0073, 0.5569], ["O", 0.7152, 0.1049, 0.1341], ["O", 0.9857, 0.0072, 0.076], ["Y", 0.3758, 0.2583, 0.1182], ["O", 0.6553, 0.9522, 0.9007], ["O", 0.5531, 0.5187, 0.332], ["Y", 0.9609, 0.8055, 0.1322], ["Y", 0.5316, 0.7899, 0.8928], ["Y", 0.9298, 0.9388, 0.4014], ["O", 0.433, 0.9042, 0.0043], ["Y", 0.7632, 0.6772, 0.6225], ["O", 0.7628, 0.2188, 0.8255], ["N", 0.5488, 0.0561, 0.4463], ["Y", 0.2218, 0.617, 0.5639], ["Y", 0.7121, 0.5735, 0.9458], ["O", 0.2747, 0.1684, 0.6675], ["Y", 0.6899, 0.1892, 0.4818], ["Y", 0.4055, 0.8118, 0.1635], ["O", 0.0924, 0.524, 0.475], ["O", 0.3183, 0.7068, 0.2867], ["Sr", 0.3277, 0.094, 0.8568], ["Y", 0.6243, 0.108, 0.7921], ["Y", 0.8062, 0.8378, 0.864], ["Y", 0.6867, 0.4495, 0.4424], ["N", 0.491, 0.1418, 0.1963], ["O", 0.5174, 0.3684, 0.0658], ["Y", 0.0168, 0.8487, 0.6535], ["O", 0.475, 0.0006, 0.6921], ["O", 0.166, 0.6273, 0.7316], ["N", 0.9608, 0.6385, 0.2305], ["Sr", 0.0047, 0.6161, 0.8688], ["O", 0.1963, 0.2063, 0.1481], ["O", 0.0841, 0.4168, 0.1501], ["O", 0.5605, 0.8413, 0.2465], ["Y", 0.8946, 0.1944, 0.2809], ["O", 0.366, 0.4482, 0.7786], ["Sr", 0.4668, 0.5432, 0.1418], ["N", 0.094, 0.7662, 0.0026], ["O", 0.3216, 0.3998, 0.2296], ["Sr", 0.1845, 0.3305, 0.7449], ["O", 0.3044, 0.2304, 0.4165], ["O", 0.3033, 0.9453, 0.2457], ["O", 0.6049, 0.4571, 0.8389], ["Y", 0.0634, 0.0073, 0.9053], ["Y", 0.4993, 0.4471, 0.6496], ["Sr", 0.169, 0.6085, 0.1462], ["Sr", 0.8535, 0.1422, 0.9884], ["O", 0.9739, 0.3511, 0.3391], ["O", 0.3018, 0.2778, 0.9431], ["O", 0.8431, 0.4971, 0.8375], ["Y", 0.6089, 0.9397, 0.5713], ["O", 0.5213, 0.2564, 0.7248], ["Y", 0.9768, 0.6628, 0.414], ["Y", 0.5562, 0.0371, 0.0547], ["O", 0.9231, 0.9671, 0.7962], ["O", 0.0725, 0.1357, 0.3302], ["O", 0.817, 0.8689, 0.2582], ["Y", 0.2287, 0.8406, 0.3878], ["N", 0.5405, 0.3248, 0.503], ["O", 0.8438, 0.5514, 0.4785], ["O", 0.0595, 0.2697, 0.5947], ["O", 0.9012, 0.7377, 0.7388], ["Y", 0.4345, 0.1705, 0.5828], ["Sr", 0.4859, 0.6903, 0.4255], ["O", 0.1509, 0.4723, 0.9181], ["O", 0.6773, 0.7206, 0.8013], ["O", 0.508, 0.156, 0.935], ["O", 0.7119, 0.0723, 0.6346], ["Y", 0.1269, 0.3137, 0.0041], ["O", 0.3366, 0.764, 0.5327], ["Sr", 0.7153, 0.7035, 0.1935], ["Y", 0.68, 0.9913, 0.2819], ["O", 0.8858, 0.7992, 0.5149], ["Y", 0.7465, 0.384, 0.7449], ["O", 0.5757, 0.6798, 0.0321], ["O", 0.8044, 0.3172, 0.5746], ["O", 0.7359, 0.3088, 0.3268], ["Y", 0.4761, 0.3376, 0.8875], ["Y", 0.1566, 0.128, 0.5171], ["O", 0.3733, 0.7627, 0.8011], ["O", 0.3317, 0.6724, 0.0288], ["Y", 0.4126, 0.3971, 0.3931], ["O", 0.3777, 0.5162, 0.526], ["Y", 0.6722, 0.3034, 0.1552], ["O", 0.2182, 0.003, 0.0025], ["O", 0.6322, 0.7665, 0.5376], ["O", 0.826, 0.7315, 0.0096], ["O", 0.0537, 0.1912, 0.8828], ["O", 0.1113, 0.761, 0.5102], ["Y", 0.1554, 0.3121, 0.2879], ["Y", 0.3989, 0.0744, 0.3396], ["Y", 0.2848, 0.5849, 0.8596], ["Y", 0.1429, 0.0261, 0.1762], ["O", 0.8621, 0.2864, 0.1217], ["Sr", 0.9061, 0.1389, 0.6767], ["Y", 0.2522, 0.8319, 0.9404], ["O", 0.6612, 0.5173, 0.6157], ["O", 0.1814, 0.9185, 0.7735], ["O", 0.2851, 0.9912, 0.4928], ["Y", 0.3252, 0.8874, 0.6588], ["Y", 0.963, 0.3979, 0.5106], ["O", 0.7362, 0.4912, 0.1184], ["Y", 0.911, 0.4618, 0.1934], ["N", 0.8059, 0.0756, 0.3886], ["O", 0.0707, 0.8818, 0.2866]]}, "structure_after_r2scan": {"lattice_angstrom": [[12.026, -0.261, -0.269], [-0.261, 11.713, 0.121], [-0.269, 0.121, 12.01]], "sites_fractional": [["O", 0.0364, 0.0142, 0.5676], ["O", 0.7213, 0.0798, 0.1778], ["O", 0.9844, 0.9908, 0.0698], ["Y", 0.3658, 0.271, 0.118], ["O", 0.671, 0.9577, 0.9294], ["O", 0.5451, 0.5097, 0.3249], ["Y", 0.9594, 0.7893, 0.1003], ["Y", 0.5261, 0.8076, 0.8841], ["Y", 0.9559, 0.9551, 0.4041], ["O", 0.4302, 0.9128, 0.9968], ["Y", 0.7752, 0.6975, 0.5755], ["O", 0.7782, 0.2032, 0.8292], ["N", 0.5484, 0.0441, 0.4501], ["Y", 0.2217, 0.6095, 0.5672], ["Y", 0.7107, 0.5565, 0.9557], ["O", 0.2816, 0.1812, 0.672], ["Y", 0.6828, 0.1762, 0.491], ["Y", 0.3911, 0.825, 0.1656], ["O", 0.0847, 0.5546, 0.4608], ["O", 0.3374, 0.7187, 0.3055], ["Sr", 0.3389, 0.0837, 0.8748], ["Y", 0.6257, 0.0981, 0.8048], ["Y", 0.7968, 0.8379, 0.8397], ["Y", 0.68, 0.4468, 0.4384], ["N", 0.4922, 0.168, 0.1984], ["O", 0.5074, 0.3844, 0.0602], ["Y", 0.0244, 0.8519, 0.6623], ["O", 0.4646, 0.0004, 0.7194], ["O", 0.1654, 0.5643, 0.7252], ["N", 0.9638, 0.6283, 0.2011], ["Sr", 0.0046, 0.5992, 0.8547], ["O", 0.1913, 0.1979, 0.1452], ["O", 0.0613, 0.3929, 0.1372], ["O", 0.5651, 0.8578, 0.2059], ["Y", 0.8644, 0.1862, 0.2846], ["O", 0.3783, 0.4512, 0.78], ["Sr", 0.4667, 0.5559, 0.1393], ["N", 0.0847, 0.7512, 0.9828], ["O", 0.3058, 0.4118, 0.221], ["Sr", 0.1888, 0.3378, 0.7452], ["O", 0.2837, 0.2399, 0.4028], ["O", 0.3084, 0.9585, 0.2564], ["O", 0.6154, 0.4562, 0.8234], ["Y", 0.0625, 0.0104, 0.9048], ["Y", 0.5059, 0.4494, 0.6484], ["Sr", 0.1624, 0.5843, 0.1311], ["Sr", 0.8337, 0.1188, 0.0077], ["O", 0.9666, 0.3483, 0.3364], ["O", 0.304, 0.2724, 0.9396], ["O", 0.8466, 0.4754, 0.8716], ["Y", 0.578, 0.9128, 0.5891], ["O", 0.5372, 0.2547, 0.7318], ["Y", 0.9742, 0.6841, 0.3732], ["Y", 0.5661, 0.0303, 0.0841], ["O", 0.9266, 0.9597, 0.7874], ["O", 0.0511, 0.1194, 0.3187], ["O", 0.8371, 0.8427, 0.283], ["Y", 0.257, 0.8497, 0.4032], ["N", 0.529, 0.32, 0.5048], ["O", 0.8385, 0.5655, 0.4513], ["O", 0.0639, 0.286, 0.5846], ["O", 0.8882, 0.7264, 0.7277], ["Y", 0.4392, 0.1628, 0.5986], ["Sr", 0.4984, 0.6771, 0.4359], ["O", 0.1649, 0.4772, 0.9407], ["O", 0.6463, 0.7995, 0.7389], ["O", 0.5287, 0.1579, 0.9498], ["O", 0.6939, 0.0626, 0.645], ["Y", 0.1267, 0.3059, 0.9987], ["O", 0.4064, 0.8046, 0.5443], ["Sr", 0.7149, 0.7087, 0.1775], ["Y", 0.6891, 0.9463, 0.3332], ["O", 0.925, 0.7998, 0.5112], ["Y", 0.7556, 0.3673, 0.7589], ["O", 0.5734, 0.6706, 0.994], ["O", 0.8027, 0.3366, 0.5822], ["O", 0.726, 0.301, 0.336], ["Y", 0.4821, 0.3339, 0.8873], ["Y", 0.1657, 0.1433, 0.5263], ["O", 0.356, 0.7574, 0.8044], ["O", 0.3266, 0.6816, 0.0426], ["Y", 0.3998, 0.3999, 0.3915], ["O", 0.3725, 0.5171, 0.5259], ["Y", 0.6467, 0.3002, 0.1673], ["O", 0.2135, 0.9917, 0.0157], ["O", 0.6635, 0.8065, 0.4733], ["O", 0.8131, 0.7277, 0.9905], ["O", 0.0546, 0.1924, 0.8715], ["O", 0.1732, 0.7883, 0.5665], ["Y", 0.1387, 0.3001, 0.2804], ["Y", 0.4072, 0.0959, 0.3448], ["Y", 0.2945, 0.579, 0.8621], ["Y", 0.1387, 0.0169, 0.1822], ["O", 0.8227, 0.281, 0.1206], ["Sr", 0.903, 0.1341, 0.6689], ["Y", 0.2438, 0.8269, 0.9402], ["O", 0.636, 0.5593, 0.5763], ["O", 0.178, 0.9259, 0.7849], ["O", 0.2957, 0.0131, 0.5021], ["Y", 0.3113, 0.8891, 0.6633], ["Y", 0.9605, 0.4125, 0.5005], ["O", 0.7207, 0.4972, 0.1294], ["Y", 0.8988, 0.4499, 0.1839], ["N", 0.8129, 0.0704, 0.4185], ["O", 0.0889, 0.86, 0.309]]}, "run_times": ["r²SCAN and HSE06 on the channel's crystal in our DFT code (8 atoms): 227 s on 16 vCPUs (AMD EPYC).", "melt, quench and vibrations of the glass with PET-MAD, 6 runs (105 atoms): 1,587 to 2,153 s each on 4 vCPUs (AMD EPYC).", "r²SCAN relaxation of the glass in our DFT code, 6 runs (105 atoms): 114 to 481 s each on 16 vCPUs (AMD EPYC, Intel Xeon).", "levels of the glass in our DFT code, once with HSE06 and twice with dielectric-dependent PBE0, 6 runs (105 atoms): 226 to 676 s each on 16 vCPUs (AMD EPYC, Intel Xeon).", "melt and quench of the insulator on the channel with PET-MAD, 10 runs (220 atoms): 1,095 to 3,314 s each on 16 vCPUs (AMD EPYC).", "r²SCAN relaxation of the stack in our DFT code, 10 runs (220 atoms): 215 to 491 s each on 16 vCPUs (AMD EPYC, Intel Xeon)."]}